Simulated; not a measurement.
{"formula": "CaGa2Al6", "space_group": "P4/mmm", "property": "orbital make-up of the electronic states", "method": {"name": "r²SCAN, with Löwdin's projections of the states", "program": "our DFT code", "known_error": "In our tests on 61 crystals, our DFT code and VASP agreed within 0.05 eV on a centre and 1 point on a share nine times in ten, but another choice of orbitals often changes a share by 10 to 60% of itself, and typically moves a centre by 0.1 eV, or by 0.3 for an early metal's d and 0.7 for a metal's p."}, "notes": ["Our DFT code projects the states on free atoms' orbitals, made orthogonal by Löwdin's method, and our own script averages over energy, so counts and shares are approximate.", "A shell's centre is the mean energy of the middle 80% of its filled states, over all its element's atoms, and its marks are the means around their 10% and 90% points. Its count includes its share of the bonds, so a formally empty shell has one too.", "Energies are from the Fermi level, and states are counted down to −17 eV. A shell may have gaps between its marks, so its centre is a mean and needn't be a level. Weight in a distant band can pull a mark far out, and the centre too.", "Densities of states are of both spins, and are converged to about 5%, except beside narrow peaks and in dips. Those at the Fermi level are averaged over about 0.1 eV, so beside a steep edge they take in its tail.", "The rest of the states lies in shells that aren't named, such as most elements' outer s, or in no orbital, as between the atoms. Most metals' empty p shells aren't projected on, so their neighbours' counts and shares take in part of that weight.", "The empty d shell of Ca is projected on for the shares, and not for the counts.", "The d shell of Ca is wide enough to take in part of the neighbours' states, so its weight at the Fermi level can be too high."], "values": {"filled_shells": {"Ga 4s": {"electrons_per_atom": 1.1, "centre_eV": -6.85, "lower_mark_eV": -9.8, "upper_mark_eV": -2.1}, "Ga 4p": {"electrons_per_atom": 2.6, "centre_eV": -3.22, "lower_mark_eV": -7.3, "upper_mark_eV": -0.6}, "Al 3p": {"electrons_per_atom": 2.1, "centre_eV": -4.3, "lower_mark_eV": -8.9, "upper_mark_eV": -0.8}}, "states_at_the_fermi_level_per_eV_per_atom": 0.34, "mean_states_per_eV_per_atom_in_ranges_from_the_fermi_level": {"−1.5 to 0 eV": 0.37, "−0.3 to 0 eV": 0.37, "0 to 0.3 eV": 0.36, "0 to 1.5 eV": 0.36}, "shares_at_the_fermi_level_percent": {"Al 3p": 43, "Ga 4p": 20, "Ca 3d": 12, "Ga 4s": 3, "the rest": 23}, "states_at_the_fermi_level_per_eV_per_atom_of_its_element": {"Ca 3d": 0.36, "Ga 4s": 0.043, "Ga 4p": 0.31, "Al 3p": 0.22}}, "structure": {"cell": {"a": 4.091, "c": 9.686}, "sites": [["Ca", "1a", 0, 0, 0], ["Ga", "2h", 0.5, 0.5, 0.1281], ["Al", "1b", 0, 0, 0.5], ["Al", "1d", 0.5, 0.5, 0.5], ["Al", "4i", 0, 0.5, 0.2962]], "relaxed_in": "r²SCAN", "starting_structure": "a calculated one from the Alexandria database"}, "ground_state": {"method": "r²SCAN", "program": "our DFT code", "energy_above_hull_meV_per_atom": 48, "magnetic_order": "none"}, "notes_on_the_results": {"notes": ["Within 1.5 eV of the Fermi level the density of states, per eV and atom and averaged over about 0.1 eV, is highest (0.45) at −0.75 eV. Within 1.5 eV of the Fermi level it is lowest (0.29) at the lower end of that range."]}, "run_times": {"this_property": ["Our DFT code, r²SCAN single point with density of states, 2 runs (9 atoms, 324 k-points, 1,792-point k-mesh for the density of states): 9 s each on 16 vCPUs (AMD EPYC).", "Of these, the runs added for the analysis of the shells (methods run: r²SCAN) used 2.4 vCPU-minutes.", "Of these, the runs added for the analysis of the Fermi level (methods run: r²SCAN) used 2.4 vCPU-minutes.", "A calculation may also rest on runs that weren't added for it."]}}